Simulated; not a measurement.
{"formula": "MnScInTe3", "space_group": "Cmcm", "property": "magnetic ground state among collinear orders", "method": {"name": "r²SCAN+rVV10", "program": "dft", "known_error": "On insulators without a U in our tests, it told rightly whether a magnet has a net moment or is an antiferromagnet in 124 of 135, missed measured ordered moments by 0.4 μB on average, and gave an order to 9 of 22 that really have none. Its competing phases and elements may have used one too. Put on one zero, their energies agreed within 0.13 meV per atom in nine of ten, but about one magnetic run in fifty ended in another state."}, "notes": ["The moments are spins alone, and a site's is that within a sphere whose radius is about 0.4 of its atom's shortest bond.", "The values with spin–orbit coupling rest on a further run, with no atom moved and the spins started along c. All the others leave it out.", "Without a U, the gap in r²SCAN+rVV10 of a compound with moments on an open d shell can be several times too narrow."], "caution": "Some of these results are doubtful; see the notes after them.", "structure": {"cell": {"a": 4.205, "b": 14.906, "c": 11.136}, "sites": [["Mn", "4c", 0, 0.4596, 0.25], ["Sc", "4a", 0, 0, 0], ["In", "4c", 0, 0.7565, 0.25], ["Te", "4c", 0, 0.0731, 0.25], ["Te", "8f", 0, 0.365, 0.0474]], "relaxed_in": "r²SCAN+rVV10", "starting_structure": "a calculated one from the Open Quantum Materials Database"}, "values": {"magnetic_order": "antiferromagnetic", "kind_of_order_is_decided_in_this_method": true, "net_moment_μB_per_formula_unit": 0.0, "site_moments_μB": {"Mn": [4.15, -4.15]}, "with_spin_orbit": {"sizes_of_spin_moments_μB": {"Mn": 4.14}}, "without_it_on_the_same_k_points": {"sizes_of_spin_moments_μB": {"Mn": 4.15}}, "list_of_orders": [{"order": "the ground state's order (spins opposed in all of the Mn–Mn pairs at 4.24 Å, none at 5.73 Å and half at 7.70 Å)", "energy_meV_per_magnetic_atom": -90}, {"order": "spins opposed in all of the Mn–Mn pairs at 4.24 Å, half at 5.73 Å and half at 7.70 Å", "energy_meV_per_magnetic_atom": -74}, {"order": "spins opposed in none of the Mn–Mn pairs at 4.24 Å, all at 5.73 Å and all at 7.70 Å", "energy_meV_per_magnetic_atom": -61}, {"order": "spins opposed in none of the Mn–Mn pairs at 4.24 Å, all at 5.73 Å and none at 7.70 Å", "energy_meV_per_magnetic_atom": -61}, {"order": "parallel spins", "energy_meV_per_magnetic_atom": 0}]}, "ground_state": {"method": "r²SCAN+rVV10", "program": "dft", "energy_above_hull_meV_per_atom": 37}, "notes_on_the_results": {"notes": ["By their coarse meshes of k-points, the list's energies can be several meV off.", "Spins are opposed in all of the Mn–Mn pairs at 4.20 Å and in none at 5.70 Å. The spins form alternating (110) layers, 4.0 Å apart.", "This is the lowest state found from nine collinear starts. The list's distances and energies, per Mn, are from rougher runs with fewer k-points, on the structure relaxed from parallel spins. With the two compared states relaxed and with the full k-points, this state lies 95 meV per Mn below parallel spins. The list leaves out further states, from −58 up.", "By our own fit to the orders' energies, the couplings compete. So a non-collinear order, which this search leaves out, may be lower."]}}